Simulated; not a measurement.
{"material": "KTaO₃/YAl₀.₂₅In₀.₇₅O₃ on SrTiO₃(001)", "family": "junctions of perovskite oxides", "design": {"substrate": "SrTiO3", "face": "001", "first": "KTaO3", "second": "YAl0.25In0.75O3"}, "junction": "KTaO₃/YAl₀.₂₅In₀.₇₅O₃ on SrTiO₃(001)", "structure": "perovskite", "substrate": "SrTiO₃", "face": "(001)", "method": {"program": "dft", "version": "0.2.0 for most permittivities and relaxations of superlattices", "settings": "PAW at 520 eV. Each layer is relaxed in r²SCAN as a strained bulk crystal. Its band edges are those of a dielectric-dependent hybrid, which is PBE0 with its share of exact exchange set once to the inverse of the layer's electronic permittivity in r²SCAN. r²SCAN adds the shifts from a finer k-mesh and from spin–orbit coupling. The potentials at the atoms of an r²SCAN superlattice line up the two layers, whose middles are held while the interfaces relax, and the barriers are the mean of its two interfaces'."}, "check_against_measurements": {"summary": "The barrier for holes was compared with five measured junctions (Schafranek et al., 2011; Treske et al., 2015; Baniecki et al., 2017; Kim et al., 2019; Hoffmann et al., 2026), which are too few for a verdict. Two of the five are photoemission values that their authors think 0.3 and 0.4 eV too small, and two more junctions were left out since laboratories disagree. Its mean error was 0.58 eV in a value, more than the measured values' mean size of 0.34 eV, and 0.43 eV in a change between two junctions, which beats predicting no change (0.73 eV) only through one of the five. Two barriers calculated as 1.1 eV were measured as 0.16 and 0.30 eV, and one calculated as −0.54 eV as 0.15 eV. HSE06, which hadn't been chosen beforehand, did better on the same five, with 0.37 eV in a value and 0.16 eV in a change. The barrier for electrons did worse than predicting no change, with a mean error of 1.2 eV on six junctions, whose values were derived from valence offsets and gaps, or from tunnelling fits that their authors call underestimates (Kim et al., 2017 and 2019; Cho et al., 2021). Alloys and the gaps are unchecked.", "properties": {"barrier for holes": {"bar": "missed, with too few cases, an error in a change of 0.43 eV, against a bar of 0.35 and 0.73 for predicting no change, and an error in a value of 0.58 eV, against a bar of 0.17", "least_change_taken_as_resolved": "0.75 eV"}}, "failed": {"barrier for electrons": "an error in a change of 0.83 eV, against a bar of 0.13 and 0.27 for predicting no change"}}, "warnings": "An alloy is one small ordered cell, the interfaces are undoped, and the atoms don't vibrate. Whether a layer could be grown, or would relax its strain, separate or take another structure, is untested. Each bulk layer keeps a centre of inversion, so a ferroelectric is calculated unpolarised. The superlattice's free planes can polarise. In five junctions with a titanate, barring their moves in the plane changed the r²SCAN line-up by up to 0.05 eV. Relaxed in the DFT code's r²SCAN, eleven alloys' lattice constants lay from 0.1% below to 0.8% above the interpolated ones, so an alloy's strains can be out by that much. Two B cations in equal amounts are in rock-salt order, whose gap may be far from a random alloy's. The layers share an AO plane at one interface and a BO₂ plane at the other, and the barriers are the mean of the two. Those planes leave no charge even where the cations' valences differ, so any electron gas is left out.", "definitions": "The barrier for electrons is the second layer's conduction edge less the first's, and that for holes is the first's valence edge less the second's. Of the four methods, the last is the result, and the only one that the check against measurements speaks of. The substrate only sets the lattice in the plane. Strain is positive under tension, against a lattice that in an alloy is interpolated linearly between calculated ones.", "barriers_from_the_first_layer_into_the_second_eV": {"r²SCAN": {"electrons": 1.769, "holes": -0.658}, "HSE06": {"electrons": 1.683, "holes": -0.649}, "dielectric-dependent hybrid": {"electrons": 1.767, "holes": -0.428}, "that hybrid with spin–orbit coupling": {"electrons": 1.913, "holes": -0.429}}, "calculated_alignment": "staggered (type II)", "layers": [{"material": "KTaO₃", "is_an_ordered_model_of_an_alloy": false, "strains_along_the_cell_vectors_in_the_plane_percent": [-2.11, -2.11], "principal_strains_in_the_plane_percent": [-2.11, -2.11], "strain_along_the_growth_percent": 0.8, "mean_bonds_A": {"Ta–O": 1.972}, "mean_B_O_B_angles_degrees": {"in the plane": 179.8, "across the plane": 180.0}, "electronic_permittivity_r2scan": 4.86, "share_of_exact_exchange": 0.206, "orbitals_of_the_edges_r2scan": {"valence": {"O 2p": 0.999}, "conduction": {"Ta 5d": 1.0}}, "gap_eV": {"r²SCAN": 2.68, "HSE06": 3.64, "dielectric-dependent hybrid": 3.999, "that hybrid with spin–orbit coupling": 3.854}, "structure_before_relaxing_A": {"symbols": ["O", "O", "O", "O", "O", "O", "O", "O", "O", "O", "O", "O", "Ta", "Ta", "Ta", "Ta", "K", "K", "K", "K"], "cell": [[5.524, 0.0, 0.0], [0.0, 5.524, 0.0], [0.0, 0.0, 8.082705]], "positions": [[1.2429, 1.5191, -0.202078], [4.0049, 1.2429, 0.202078], [1.5191, 4.2811, -0.202078], [4.2811, 4.0049, 0.202078], [0.276186, 0.0, 2.020676], [2.485814, 2.762, 2.020676], [1.2429, 1.5191, 4.24343], [4.0049, 1.2429, 3.839274], [1.5191, 4.2811, 4.24343], [4.2811, 4.0049, 3.839274], [-0.276186, 0.0, 6.062029], [3.038186, 2.762, 6.062029], [0.0, 0.0, 0.0], [2.762, 2.762, 0.0], [0.0, 0.0, 4.041352], [2.762, 2.762, 4.041352], [2.762, 0.0, 2.020676], [0.0, 2.762, 2.020676], [2.762, 0.0, 6.062029], [0.0, 2.762, 6.062029]]}, "structure_after_relaxing_A": {"symbols": ["O", "O", "O", "O", "O", "O", "O", "O", "O", "O", "O", "O", "Ta", "Ta", "Ta", "Ta", "K", "K", "K", "K"], "cell": [[5.524, 0.0, 0.0], [0.0, 5.524, 0.0], [0.0, 0.0, 8.043456]], "positions": [[1.378832, 1.383162, 8.042561], [4.140832, 1.378838, 0.000896], [1.383168, 4.145162, 8.042561], [4.145168, 4.140838, 0.000896], [0.00083, 0.000186, 2.010864], [2.76117, 2.762186, 2.010864], [1.378832, 1.383162, 4.022624], [4.140832, 1.378838, 4.020832], [1.383168, 4.145162, 4.022624], [4.145168, 4.140838, 4.020832], [5.52317, -0.000186, 6.032592], [2.76283, 2.761814, 6.032592], [0.0, 0.0, -0.0], [2.762, 2.762, -0.0], [0.0, 0.0, 4.021728], [2.762, 2.762, 4.021728], [2.761977, -3e-06, 2.010864], [2.3e-05, 2.761997, 2.010864], [2.762023, 3e-06, 6.032592], [-2.3e-05, 2.762003, 6.032592]]}}, {"material": "YAl₀.₂₅In₀.₇₅O₃", "is_an_ordered_model_of_an_alloy": true, "strains_along_the_cell_vectors_in_the_plane_percent": [-0.77, -0.77], "principal_strains_in_the_plane_percent": [-0.77, -0.77], "strain_along_the_growth_percent": 2.21, "mean_bonds_A": {"In–O": 2.155, "Al–O": 1.957}, "mean_B_O_B_angles_degrees": {"in the plane": 140.2, "across the plane": 137.5}, "electronic_permittivity_r2scan": 4.11, "share_of_exact_exchange": 0.243, "orbitals_of_the_edges_r2scan": {"valence": {"O 2p": 0.925, "In 4d": 0.06, "Y 4d": 0.013}, "conduction": {"O 2s": 0.276, "O 2p": 0.135, "In 5s": 0.304, "Al 3s": 0.027, "Y 4s": 0.011, "Y 5s": 0.24, "Y 4d": 0.006}}, "gap_eV": {"r²SCAN": 3.791, "HSE06": 4.674, "dielectric-dependent hybrid": 5.339, "that hybrid with spin–orbit coupling": 5.338}, "structure_before_relaxing_A": {"symbols": ["O", "O", "O", "O", "O", "O", "O", "O", "O", "O", "O", "O", "In", "In", "In", "Al", "Y", "Y", "Y", "Y"], "cell": [[5.524, 0.0, 0.0], [0.0, 5.524, 0.0], [0.0, 0.0, 7.909714]], "positions": [[1.2429, 1.5191, -0.197741], [4.0049, 1.2429, 0.197741], [1.5191, 4.2811, -0.197741], [4.2811, 4.0049, 0.197741], [0.276203, 0.0, 1.977429], [2.485797, 2.762, 1.977429], [1.2429, 1.5191, 4.152598], [4.0049, 1.2429, 3.757116], [1.5191, 4.2811, 4.152598], [4.2811, 4.0049, 3.757116], [-0.276203, 0.0, 5.932286], [3.038203, 2.762, 5.932286], [0.0, 0.0, 0.0], [2.762, 2.762, 0.0], [0.0, 0.0, 3.954857], [2.762, 2.762, 3.954857], [2.762, 0.0, 1.977429], [0.0, 2.762, 1.977429], [2.762, 0.0, 5.932286], [0.0, 2.762, 5.932286]]}, "structure_after_relaxing_A": {"symbols": ["O", "O", "O", "O", "O", "O", "O", "O", "O", "O", "O", "O", "In", "In", "In", "Al", "Y", "Y", "Y", "Y"], "cell": [[5.524, 0.0, 0.0], [0.0, 5.524, 0.0], [0.042744, 0.084085, 8.047312]], "positions": [[1.113105, 1.764812, 7.373992], [3.83014, 1.082242, 0.655655], [1.736604, 4.525843, 7.391657], [4.453638, 3.843273, 0.67332], [0.738979, 0.342638, 2.027898], [2.065135, 3.074713, 2.157165], [1.226812, 1.784045, 4.493647], [3.769686, 1.210421, 3.548792], [1.797058, 4.397664, 4.498521], [4.339932, 3.82404, 3.553665], [4.827765, -0.258553, 6.019414], [3.501609, 2.533372, 5.890147], [0.0, 0.0, -0.0], [2.762, 2.762, 0.0], [0.021372, 0.042043, 4.023656], [2.783372, 2.804043, 4.023656], [2.874728, -0.317262, 2.126722], [-0.106303, 2.48046, 2.112291], [2.692016, 0.401347, 5.92059], [0.149047, 3.127625, 5.935021]]}}], "superlattice": {"thicknesses_A": {"KTaO₃": 22.1, "YAl₀.₂₅In₀.₇₅O₃": 26.2}, "atoms_held": [1, 3, 6, 8, 11, 14, 17, 20, 23, 26, 29, 31, 34, 36, 39, 42, 45, 48, 51, 53, 56, 59, 63, 66, 70, 73, 76, 79, 82, 85, 89, 92, 95, 98, 102, 105, 108, 111, 115, 118], "structure_before_relaxing_A": {"symbols": ["O", "O", "O", "O", "O", "O", "O", "O", "O", "O", "O", "O", "O", "O", "O", "O", "O", "O", "O", "O", "O", "O", "O", "O", "O", "O", "O", "O", "O", "O", "O", "O", "O", "Ta", "Ta", "Ta", "Ta", "Ta", "Ta", "Ta", "Ta", "Ta", "Ta", "Ta", "K", "K", "K", "K", "K", "K", "K", "K", "K", "K", "K", "O", "O", "O", "O", "O", "O", "O", "O", "O", "O", "O", "O", "O", "O", "O", "O", "O", "O", "O", "O", "O", "O", "O", "O", "O", "O", "O", "O", "O", "O", "O", "O", "O", "O", "O", "O", "O", "O", "O", "In", "In", "In", "In", "In", "In", "In", "In", "In", "In", "Al", "Al", "Al", "Y", "Y", "Y", "Y", "Y", "Y", "Y", "Y", "Y", "Y", "Y", "Y", "Y"], "cell": [[5.524, 0.0, 0.0], [0.0, 5.524, 0.0], [0.138918, 0.273276, 48.273268]], "positions": [[1.51775, 1.656438, 48.272373], [1.378832, 1.383162, 8.042561], [1.378832, 1.383162, 16.086017], [4.140832, 1.378838, 8.044352], [4.140832, 1.378838, 16.087808], [1.522086, 4.418438, 48.272373], [1.383168, 4.145162, 8.042561], [1.383168, 4.145162, 16.086017], [4.145168, 4.140838, 8.044352], [4.145168, 4.140838, 16.087808], [5.52483, 5.524186, 2.010864], [5.52483, 5.524186, 10.05432], [5.52483, 5.524186, 18.097776], [2.76117, 2.762186, 2.010864], [2.76117, 2.762186, 10.05432], [2.76117, 2.762186, 18.097776], [1.378832, 1.383162, 4.022624], [1.378832, 1.383162, 12.06608], [1.378832, 1.383162, 20.109536], [4.140832, 1.378838, 4.020832], [4.140832, 1.378838, 12.064288], [4.140832, 1.378838, 20.107744], [1.383168, 4.145162, 4.022624], [1.383168, 4.145162, 12.06608], [1.383168, 4.145162, 20.109536], [4.145168, 4.140838, 4.020832], [4.145168, 4.140838, 12.064288], [4.145168, 4.140838, 20.107744], [5.52317, 5.523814, 6.032592], [5.52317, 5.523814, 14.076048], [2.76283, 2.761814, 6.032592], [2.76283, 2.761814, 14.076048], [2.76283, 2.761814, 22.119504], [0.0, 0.0, -0.0], [5.524, 5.524, 8.043456], [5.524, 5.524, 16.086912], [2.762, 2.762, 8.043456], [2.762, 2.762, 16.086912], [5.524, 5.524, 4.021728], [5.524, 5.524, 12.065184], [5.524, 5.524, 20.10864], [2.762, 2.762, 4.021728], [2.762, 2.762, 12.065184], [2.762, 2.762, 20.10864], [2.761977, 5.523997, 2.010864], [2.761977, 5.523997, 10.05432], [2.761977, 5.523997, 18.097776], [5.524023, 2.761997, 2.010864], [5.524023, 2.761997, 10.05432], [5.524023, 2.761997, 18.097776], [2.762023, 5.524003, 6.032592], [2.762023, 5.524003, 14.076048], [5.523977, 2.762003, 6.032592], [5.523977, 2.762003, 14.076048], [5.523977, 2.762003, 22.119504], [1.081047, 1.701748, 23.458012], [1.123791, 1.785833, 31.505324], [1.166535, 1.869918, 39.552636], [3.840826, 1.103263, 24.786987], [3.88357, 1.187348, 32.834299], [3.926314, 1.271433, 40.881611], [3.83014, 1.082242, 0.655655], [1.704546, 4.462779, 23.475677], [1.74729, 4.546864, 31.522989], [1.790034, 4.630949, 39.570301], [4.464324, 3.864294, 24.804652], [4.507068, 3.948379, 32.851964], [4.549812, 4.032464, 40.899276], [4.453638, 3.843273, 0.67332], [0.749665, 0.363659, 26.15923], [0.792409, 0.447744, 34.206542], [0.835153, 0.531829, 42.253854], [2.075821, 3.095734, 26.288497], [2.118565, 3.179819, 34.335809], [2.161309, 3.263904, 42.383121], [1.237498, 1.805066, 28.624979], [1.280242, 1.889151, 36.672291], [1.322986, 1.973236, 44.719603], [3.780372, 1.231442, 27.680124], [3.823116, 1.315527, 35.727436], [3.86586, 1.399612, 43.774748], [1.807744, 4.418685, 28.629853], [1.850488, 4.50277, 36.677165], [1.893232, 4.586855, 44.724477], [4.350618, 3.845061, 27.684997], [4.393362, 3.929146, 35.732309], [4.436106, 4.013231, 43.779621], [4.795707, 5.202383, 22.103434], [4.838451, 5.286468, 30.150746], [4.881195, 5.370553, 38.198058], [4.923939, 5.454638, 46.24537], [3.512295, 2.554393, 30.021479], [3.555039, 2.638478, 38.068791], [3.597783, 2.722563, 46.116103], [5.534686, 5.545021, 24.131332], [5.57743, 5.629106, 32.178644], [5.620174, 5.713191, 40.225956], [2.772686, 2.783021, 24.131332], [2.81543, 2.867106, 32.178644], [2.858174, 2.951191, 40.225956], [2.762, 2.762, -0.0], [5.556058, 5.587064, 28.154988], [5.598802, 5.671149, 36.2023], [5.641546, 5.755234, 44.249612], [2.794058, 2.825064, 28.154988], [2.836802, 2.909149, 36.2023], [2.879546, 2.993234, 44.249612], [2.885414, 5.227759, 26.258054], [2.928158, 5.311844, 34.305366], [2.970902, 5.395929, 42.352678], [5.428383, 2.501481, 26.243623], [5.471127, 2.585566, 34.290935], [5.513871, 2.669651, 42.338247], [2.659958, 0.338283, 22.00461], [2.702702, 0.422368, 30.051922], [2.745446, 0.506453, 38.099234], [2.78819, 0.590538, 46.146546], [0.159733, 3.148646, 30.066353], [0.202477, 3.232731, 38.113665], [0.245221, 3.316816, 46.160977]]}, "structure_after_relaxing_A": {"symbols": ["O", "O", "O", "O", "O", "O", "O", "O", "O", "O", "O", "O", "O", "O", "O", "O", "O", "O", "O", "O", "O", "O", "O", "O", "O", "O", "O", "O", "O", "O", "O", "O", "O", "Ta", "Ta", "Ta", "Ta", "Ta", "Ta", "Ta", "Ta", "Ta", "Ta", "Ta", "K", "K", "K", "K", "K", "K", "K", "K", "K", "K", "K", "O", "O", "O", "O", "O", "O", "O", "O", "O", "O", "O", "O", "O", "O", "O", "O", "O", "O", "O", "O", "O", "O", "O", "O", "O", "O", "O", "O", "O", "O", "O", "O", "O", "O", "O", "O", "O", "O", "O", "In", "In", "In", "In", "In", "In", "In", "In", "In", "In", "Al", "Al", "Al", "Y", "Y", "Y", "Y", "Y", "Y", "Y", "Y", "Y", "Y", "Y", "Y", "Y"], "cell": [[5.524, 0.0, 0.0], [0.0, 5.524, 0.0], [0.138918, 0.273276, 48.273268]], "positions": [[1.178136, 1.808242, 47.671744], [1.378832, 1.383162, 8.042561], [1.375327, 1.382029, 16.046987], [4.140832, 1.378838, 8.044352], [4.136412, 1.389125, 16.118214], [1.704027, 4.718991, 47.659423], [1.383168, 4.145162, 8.042561], [1.36548, 4.143942, 16.034745], [4.145168, 4.140838, 8.044352], [4.13039, 4.152548, 16.103524], [5.628265, 5.534145, 1.925964], [5.52483, 5.524186, 10.05432], [5.618375, 5.522215, 18.088745], [2.665538, 2.759003, 2.071215], [2.76117, 2.762186, 10.05432], [2.6314, 2.809534, 18.078638], [1.381356, 1.350041, 4.06216], [1.378832, 1.383162, 12.06608], [1.281645, 1.504825, 20.273492], [4.151554, 1.361426, 3.993149], [4.140832, 1.378838, 12.064288], [3.978138, 1.263996, 19.88249], [1.362858, 4.128114, 4.059866], [1.383168, 4.145162, 12.06608], [1.595788, 4.417221, 20.426253], [4.145704, 4.140327, 3.990451], [4.145168, 4.140838, 12.064288], [4.315543, 4.01191, 19.912141], [5.505298, 5.516987, 6.028033], [5.52317, 5.523814, 14.076048], [2.774079, 2.757457, 6.048885], [2.76283, 2.761814, 14.076048], [3.108272, 2.598205, 21.947926], [-0.094469, -0.022635, -0.015795], [5.524, 5.524, 8.043456], [5.522628, 5.525263, 16.076119], [2.762, 2.762, 8.043456], [2.74571, 2.768264, 16.077489], [5.530249, 5.506526, 4.061481], [5.524, 5.524, 12.065184], [5.443869, 5.605778, 20.099846], [2.756839, 2.744304, 3.979806], [2.762, 2.762, 12.065184], [2.776658, 2.869616, 20.104165], [2.749367, 5.480952, 2.052735], [2.761977, 5.523997, 10.05432], [2.737695, 5.539624, 18.030304], [5.522126, 2.709601, 2.06353], [5.524023, 2.761997, 10.05432], [5.507747, 2.751305, 18.028937], [2.76269, 5.516185, 6.037202], [2.762023, 5.524003, 14.076048], [5.521952, 2.753651, 6.037313], [5.523977, 2.762003, 14.076048], [5.573119, 2.969122, 22.185451], [1.368859, 1.497712, 23.556987], [1.123791, 1.785833, 31.505324], [1.173769, 1.875781, 39.548436], [4.027025, 1.125788, 24.810957], [3.88357, 1.187348, 32.834299], [3.945077, 1.297324, 40.894294], [3.796966, 0.930365, -0.032395], [1.985642, 4.540057, 23.739373], [1.74729, 4.546864, 31.522989], [1.789866, 4.634309, 39.569275], [4.564835, 3.851743, 24.84282], [4.507068, 3.948379, 32.851964], [4.539605, 4.058377, 40.915931], [4.615471, 3.759137, -0.005572], [0.81635, 0.347454, 26.22934], [0.792409, 0.447744, 34.206542], [0.862584, 0.556352, 42.226577], [2.133174, 3.080147, 26.351615], [2.118565, 3.179819, 34.335809], [2.160005, 3.27846, 42.390138], [1.250353, 1.802901, 28.643854], [1.280242, 1.889151, 36.672291], [1.306201, 1.989677, 44.730039], [3.805711, 1.220069, 27.693515], [3.823116, 1.315527, 35.727436], [3.871078, 1.402992, 43.784913], [1.822862, 4.401831, 28.668734], [1.850488, 4.50277, 36.677165], [1.90882, 4.613843, 44.721646], [4.379435, 3.835662, 27.717551], [4.393362, 3.929146, 35.732309], [4.453329, 4.023346, 43.797016], [4.970026, 5.555029, 22.006077], [4.840193, 5.281153, 30.167496], [4.881195, 5.370553, 38.198058], [5.049676, 5.545619, 46.206399], [3.52467, 2.547251, 30.035523], [3.555039, 2.638478, 38.068791], [3.492477, 2.791204, 46.045891], [5.664991, 5.48426, 24.189733], [5.57743, 5.629106, 32.178644], [5.623746, 5.722829, 40.218204], [2.820612, 2.746661, 24.285696], [2.81543, 2.867106, 32.178644], [2.8591, 2.959624, 40.226586], [2.761518, 2.793678, -0.075967], [5.581427, 5.572249, 28.186636], [5.598802, 5.671149, 36.2023], [5.688191, 5.76048, 44.203715], [2.82119, 2.824684, 28.187617], [2.836802, 2.909149, 36.2023], [2.8443, 3.012235, 44.241594], [2.944428, 5.226394, 26.231253], [2.928158, 5.311844, 34.305366], [2.991858, 5.407698, 42.356243], [5.479404, 2.474293, 26.314095], [5.471127, 2.585566, 34.290935], [5.505057, 2.680909, 42.34219], [2.669967, 0.333411, 22.159773], [2.712508, 0.41763, 30.059868], [2.745446, 0.506453, 38.099234], [2.834125, 0.608839, 46.150133], [0.17075, 3.148203, 30.075702], [0.202477, 3.232731, 38.113665], [0.154758, 3.310556, 46.172948]]}}, "run_times": ["r²SCAN relaxation of a strained layer in the DFT code, 4 runs (20 atoms): 23 to 73 s each on 16 vCPUs (AMD EPYC).", "r²SCAN bands and permittivity of a strained layer in the DFT code, 2 runs (20 atoms): 98 to 101 s each on 16 vCPUs (AMD EPYC, Intel Xeon).", "r²SCAN, HSE06, dielectric-dependent hybrid and spin–orbit levels of a strained layer in the DFT code, 2 runs (20 atoms): 174 to 190 s each on 16 vCPUs (AMD EPYC, Intel Xeon).", "r²SCAN relaxation of the superlattice (120 atoms): 398 s on 16 vCPUs (Intel Xeon)."]}